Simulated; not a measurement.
{"formula": "LiTaSeS", "space_group": "P6_3mc", "property": "band gap", "method": {"name": "HSE06, without phonons or spin–orbit coupling, but for the values that name the coupling", "program": "dft", "known_error": "In our tests on 150 semiconductors to which it gave 1 to 4 eV, HSE06 missed the measured gap by 0.3 eV on average, and was up to about 1 eV too narrow in ionic ones."}, "notes": ["HSE06's band edges were sought on its k-mesh, at points where the ground state's bands lie at or near their edges, and where its own levels pointed to a narrower gap. So a place that symmetry doesn't fix is usually taken from those bands, and is only rough.", "The change that spin–orbit coupling makes to the gap is from HSE06 made self-consistent with it.", "In our tests on 16 gaps under 4 eV, HSE06 with the coupling was 0.2 eV narrower than measured on average, and it can be 1 eV narrower in an ionic crystal.", "Coordinates of k are in the reciprocal axes of the conventional cell."], "structure": {"cell": {"a": 3.42, "c": 13.295}, "sites": [["Li", "2a", 0, 0, 0], ["Ta", "2a", 0, 0, 0.2359], ["Se", "2b", "1/3", "2/3", 0.3631], ["S", "2b", "1/3", "2/3", 0.1198]], "relaxed_in": "r²SCAN", "starting_structure": "a calculated one from the Open Quantum Materials Database"}, "values": {"band_gap_eV": 1.06, "gap_type": "indirect", "valence_top_at": "Γ", "conduction_bottom_at": "near k = (0.17, 0.17, 0)", "least_direct_gap_eV": 1.99, "least_direct_gap_at": "H", "band_gap_with_spin_orbit_eV": 1.01, "least_direct_gap_with_spin_orbit_eV": 1.75}, "ground_state": {"method": "r²SCAN", "program": "dft", "energy_above_hull_meV_per_atom": 8, "band_gap_eV": 0.81, "band_gap_with_spin_orbit_eV": 0.76, "magnetic_order": "none"}, "run_times": {"this_property": ["HSE06 single point with band energies, 2 runs (8 atoms): 8 s (50 k-points, bands at 2 k-points) and 30 s (128 k-points, bands at 7 k-points) on 16 vCPUs (AMD EPYC).", "HSE06 single point (8 atoms, 128 k-points): 10 s on 16 vCPUs (AMD EPYC).", "HSE06+SOC single point with band energies (8 atoms, 50 k-points, bands at 2 k-points): 71 s on 16 vCPUs (Intel Xeon).", "Together these used 32 vCPU-minutes."]}}